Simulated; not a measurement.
{"formula": "GeTe", "space_group": "R3m", "property": "a dopant's or impurity's charge states, levels and formation energy", "of": {"defect": "interstitial Li"}, "series": ["Guests between the atoms in GeTe (R3m)", "Li between the atoms in different crystals"], "results": {"r²SCAN+rVV10": {"method": {"name": "r²SCAN+rVV10 supercell at one k-point, searched from several starting structures in PBEsol, corrected for its size, and set against HSE06's band edges, with the energies of the states that are stable or nearly so from a larger supercell of 100 atoms at four k-points", "program": "VASP 6.6.1 for the supercells and the alignment of the band edges, and our DFT code for the host's permittivities, gap in HSE06 and competing phases, with our own scripts for the search, the relaxations and the size correction", "known_error": "As it's run here, against 10 measured levels of interstitials (all in Si or Ge), this method was 0.08 eV off on average, or 7% of the gap (18% at worst), where guessing mid-gap is 27% off. Any that it didn't find in the gap (2) count as at its edge. That passed our mark. For impurities of all sorts it missed our pass mark in Ge, since it lacked over a fifth of the levels and it often mistook the change from one guest to another: 29 levels were 24% of the gap off on average, and mostly too high. The tests of the method as it's run here weren't blind: the calculation, and our rules for which values count, were refined after results on those cases had been seen, though nothing was fitted to them. Formation energies were checked only for 8 interstitial 3d metals in Si, and were 0.43 eV (16%) from measured ones on average, and mostly too low.", "formation_energies": "They are VASP's, all lowered by 0.01 eV, which is our DFT code's difference from it on single points at a charge of +1, each with its own elements. That is because VASP's PAW files here are lighter."}, "values": {"host_band_gap_in_HSE06_eV": 0.72, "stable_charges": [1, 0], "transition_levels": [{"charges": "+1/0", "rests_on": "a hydrogen-like model with r²SCAN's band mass", "above_valence_band_eV": 0.72, "below_conduction_band_eV": 0.0, "kind": "shallow donor"}], "formation_energy_with_fermi_level_at_valence_band_top_eV": {"+1": 0.97, "0": 1.69, "-1": 2.65}, "formation_energy_with_fermi_level_in_mid_gap_eV": 1.33, "growth_for_these_energies": {"favours_the_defect": "most", "chemical_potentials_from_elements_at_0_K_eV": {"Li": -1.77}, "in_equilibrium_with": ["elemental Ge", "solid LiGeTe₂ from the Materials Project"]}}, "bader_charges": {"method": "Bader's partition of r²SCAN+rVV10's density in our DFT code, on VASP's structures and spins, in units of e. They are usually much smaller than formal charges.", "by_the_cell's_charge": {"+1": {"guest": 0.87, "nearest_neighbours": [{"element": "Ge", "count": 4, "mean_charge": 0.32, "in_the_perfect_crystal": 0.39}, {"element": "Te", "count": 4, "mean_charge": -0.49, "in_the_perfect_crystal": -0.39}]}}}, "second_code": {"method": "Our DFT code repeated the stable states in r²SCAN+rVV10 as single points on VASP's structures and spins, with its own PAW files and its own energies of the elements. It then searched each for a lower electronic state, with the spin free and the atoms held. The structures, the band edges, any change in a larger supercell and any hydrogen-like estimate are taken from the first calculation, so those aren't checked.", "formation_energy_from_the_elements_in_mid_gap": {"VASP_eV": -0.43, "dft_eV": -0.44, "difference_as_percent": -2.1}, "search_by_charge": {"+1": "It found no state more than 0.05 eV lower."}}}, "HSE06": {"method": {"name": "HSE06 supercell at one k-point, with the atoms relaxed from where r²SCAN+rVV10 left them after a search in PBEsol, and corrected for its size, with r²SCAN+rVV10's changes of energy in a larger supercell of 100 atoms at four k-points", "program": "Our DFT code, after the semilocal runs in VASP 6.6.1, with our own scripts for the search, the relaxations and the size correction", "known_error": "As it's run here, against 9 measured levels of interstitials (all in Si or Ge), this method was 0.13 eV off on average, or 12% of the gap (28% at worst), where guessing mid-gap is 26% off. Any that it didn't find in the gap (2) count as at its edge. That missed our pass mark, since it lacked over a fifth of the levels. It gave no value for 1 more. For impurities of all sorts it missed our pass mark in Ge, since it lacked over a fifth of the levels and it often mistook the change from one guest to another: 30 levels were 24% of the gap off on average, and mostly too high. The tests of the method as it's run here weren't blind: the calculation, and our rules for which values count, were refined after results on those cases had been seen, though nothing was fitted to them."}, "values": {"host_band_gap_eV": 0.72, "stable_charges": [1, 0], "transition_levels": [{"charges": "+1/0", "rests_on": "a hydrogen-like model with r²SCAN's band mass", "above_valence_band_eV": 0.72, "below_conduction_band_eV": 0.0, "kind": "shallow donor"}]}}, "DD-RSH-CAM": {"method": {"name": "DD-RSH-CAM supercell at one k-point, with the atoms relaxed from where r²SCAN+rVV10 left them after a search in PBEsol, and corrected for its size, with r²SCAN+rVV10's changes of energy in a larger supercell of 100 atoms at four k-points", "program": "Our DFT code, after the semilocal runs in VASP 6.6.1, with our own scripts for the search, the relaxations and the size correction", "known_error": "As it's run here, against 9 measured levels of interstitials (all in Si or Ge), this method was 0.23 eV off on average, or 20% of the gap (54% at worst), and mostly too high, where guessing mid-gap is 26% off. Any that it didn't find in the gap (2) count as at its edge. That missed our pass mark, since it lacked over a fifth of the levels. It gave no value for 1 more. For impurities of all sorts it missed our pass mark in Ge, since it lacked over a fifth of the levels and it often mistook the change from one guest to another: 30 levels were 23% of the gap off on average, and mostly too high. The tests of the method as it's run here weren't blind: the calculation, and our rules for which values count, were refined after results on those cases had been seen, though nothing was fitted to them."}, "values": {"host_band_gap_eV": 0.54, "stable_charges": [1, 0], "transition_levels": [{"charges": "+1/0", "rests_on": "a hydrogen-like model with r²SCAN's band mass", "above_valence_band_eV": 0.54, "below_conduction_band_eV": 0.0, "kind": "shallow donor"}]}}}, "agreement": "The functionals r²SCAN+rVV10, HSE06 and DD-RSH-CAM agree that this defect can turn positive (a donor level), and that it is stable at a charge of +1 and 0. A level counts here however deep it is, and needn't dope the crystal. The one level that can be compared is (+1/0): r²SCAN+rVV10, HSE06 and DD-RSH-CAM make it shallow by the same hydrogen-like model, and differ by under 1% of the gap. These results aren't independent: the hybrids start from r²SCAN+rVV10's structures and spins, or from each other's, and try no other charge, and r²SCAN+rVV10 takes HSE06's band edges.", "formation_energy_from_the_elements_in_mid_gap": {"about": "The guest comes from its element at 0 K, and any atom that it replaces returns to its own, so no compound limits their chemical potentials. The Fermi level is in the middle of HSE06's gap, and each method has its own lowest charge there. The elements have r²SCAN's structures and magnetic orders in each method, but for weak moments and moves worth under 0.05 eV, and any change that r²SCAN found in a larger supercell is added in each. Unless it's noted otherwise, the r²SCAN and rev-vdW-DF2 values are VASP's, shifted by our DFT code's difference from it on single points in r²SCAN. The HSE06 value comes from the same code and supercells as its levels, with no dispersion forces. The rev-vdW-DF2 value comes from single points in VASP on r²SCAN's structures and spins, at each charge within 0.5 eV of the lowest in r²SCAN. HSE06's and rev-vdW-DF2's formation energies haven't been checked against measurements.", "r²SCAN+rVV10": {"program": "VASP, shifted towards our DFT code", "charge": 1, "energy_eV": -0.44}, "HSE06": {"program": "our DFT code", "charge": 1, "energy_eV": -0.38, "by_charge_with_fermi_level_at_valence_band_top_eV": {"+1": -0.74}}, "rev-vdW-DF2": {"program": "VASP, shifted towards our DFT code", "charge": 1, "energy_eV": -0.36}, "agreement": {"on_the_sign": "they agree", "spread_eV": 0.08, "spread_as_percent_of_the_mean_size": 20}}, "explaining_quantities": {"about": "These are for the first supercell, and the charges that came out stable, except those whose energy is only an estimate. Each functional relaxes from the last one's structure, and stops once it's predicted to gain under 8 meV more (16 in r²SCAN, after its first step), so distances may be a few hundredths of an Å off its own minimum, or still the last one's. One k-point can split bonds that should be equal, by as much as 6% for a soft centre in a narrow gap, and so a splitting of that size doesn't show a real distortion. A guest's move off its site may be false too. Orbitals are Kohn–Sham ones at the supercell's one k-point, which misses the band edges, and count from that functional's own valence-band top with no correction for the cell's charge, so they aren't transition levels. The nearest atoms needn't all be bonded.", "host_band_edges_on_r²SCAN+rVV10's_structure_with_the_mean_potentials_aligned": {"r²SCAN+rVV10": {"valence_band_top_eV": 0.0, "conduction_band_bottom_eV": 0.52}, "HSE06": {"valence_band_top_eV": -0.11, "conduction_band_bottom_eV": 0.61}}, "host_static_permittivity_in_r²SCAN_principal_values": [39.2, 105.8, 105.8], "r²SCAN+rVV10": {"moments_and_shares": "within VASP's atomic spheres", "by_charge": {"+1": {"no_atom_moved_in_this_functional": true, "nearest_atoms_Å": {"Te": [2.69, 2.73, 2.73, 2.73], "Ge": [2.77, 2.78, 2.8, 2.8]}, "largest_move_of_a_host_atom_Å": 0.24, "the_cell's_moment_μB": 0, "highest_filled_orbital": {"eV": -0.41, "percent_on_the_guest": 0}, "lowest_empty_orbital": {"eV": 0.76, "percent_on_the_guest": 1}}}}, "HSE06": {"moments_and_shares": "Hirshfeld's and Voronoi's, in our DFT code", "by_charge": {"+1": {"nearest_atoms_Å": {"Te": [2.68, 2.71, 2.72, 2.72], "Ge": [2.76, 2.78, 2.79, 2.8]}, "largest_move_of_a_host_atom_Å": 0.25, "the_cell's_moment_μB": 0, "highest_filled_orbital": {"eV": -0.48, "percent_on_the_guest": 1}, "lowest_empty_orbital": {"eV": 1.01, "percent_on_the_guest": 2}}}}, "DD-RSH-CAM": {"moments_and_shares": "Hirshfeld's and Voronoi's, in our DFT code", "by_charge": {"+1": {"nearest_atoms_Å": {"Te": [2.69, 2.71, 2.72, 2.72], "Ge": [2.76, 2.77, 2.79, 2.81]}, "largest_move_of_a_host_atom_Å": 0.25, "the_cell's_moment_μB": 0, "highest_filled_orbital": {"eV": -0.47, "percent_on_the_guest": 1}, "lowest_empty_orbital": {"eV": 0.82, "percent_on_the_guest": 2}}}}}, "structure": {"host": {"relaxed_in": "r²SCAN+rVV10", "relaxed_by": "our DFT code", "cell": {"a": 4.171, "c": 10.808}, "sites": [["Ge", "3a", 0, 0, 0], ["Te", "3a", 0, 0, 0.4678]], "starting_structure": "a calculated one from the Materials Project"}, "defect_in_r²SCAN+rVV10": {"supercell_vectors_Å": [[0.0, 0.0, -10.808], [10.428, 6.021, -3.603], [0.0, -12.042, -3.603]], "the_16_nearest_atoms_from_the_guest_by_charge_Å": {"+1": [["Te", 0.04, 0.01, 2.69], ["Te", 0.02, 2.49, -1.11], ["Te", -2.13, -1.24, -1.17], ["Te", 2.16, -1.23, -1.12], ["Ge", 2.18, 1.25, 1.16], ["Ge", -2.23, 1.25, 1.1], ["Ge", -0.01, -2.58, 1.09], ["Ge", -0.04, -0.04, -2.8], ["Ge", -0.02, 4.77, 1.01], ["Te", -2.06, 3.62, 2.58], ["Te", 2.11, -3.6, 2.57], ["Te", -4.17, -0.01, 2.57], ["Te", -2.07, -3.62, 2.57], ["Ge", 2.1, 3.6, -2.59], ["Ge", -2.13, 3.59, -2.58], ["Te", -4.15, 2.4, -1.04]]}}}, "notes": {"on all the methods": ["Charges from +1 to −1 were calculated, in a supercell of 50 atoms whose images lie 10.8 Å apart. There, at one mean-value k-point, away from Γ, VASP relaxed 50 defect structures with PBEsol, and then, with r²SCAN+rVV10, the best at each charge that the defect held. A relaxation stops, often at its first step in the second functional, once it is predicted to gain under 4 meV more in the first or 8 meV in the second (16 after its first step), and that gain is counted. One that runs out of steps may have up to 50 meV left. The size correction (after Kumagai and Oba) uses a static permittivity of 39 to 106 by axis. Of the structures in PBEsol, 36 began from random places, at charges of +1, 0 and −1, and 18 of these came to no usable end. Where PBEsol left other forms near the best there, the lowest few were relaxed in r²SCAN+rVV10 too. Last, three in PBEsol began from the best structure of a nearby charge. That stage, with its finds carried to nearby charges, lowered the first supercell's own state by 0.16 eV at 0 and 0.35 eV at −1.", "Only its likeliest places and some random ones were calculated, so a lower one may have been missed.", "A guest that takes a host atom's site, and leaves that atom between the others, can count as this defect too, but the search often misses such forms. The values aren't compared with those of the two as separate defects, which may cost less.", "Only the nearest neighbours are listed, so longer bonds may be left out.", "Every value leaves out spin–orbit coupling, which in r²SCAN+rVV10 narrows the host's gap by 0.10 eV (20%).", "The host was relaxed with its symmetry kept. On a coarser k-mesh that both codes took, VASP's gap with the supercell's PAW files differs from our DFT code's in HSE06 by −0.020 eV (−2.7%), and in DD-RSH-CAM by +0.030 eV (+5.5%).", "DD-RSH-CAM's share of exact exchange comes from the electronic permittivity in r²SCAN, and wasn't made self-consistent. Fitted to the screening in the random-phase approximation on r²SCAN's bands, its inverse range is 1.21 Å⁻¹.", "The search can still miss a lower structure. In 91 settled defects of a random sample, twelve further random starting structures at each charge that they held lowered the least energy at some Fermi level by over 0.1 eV in 11, in r²SCAN's first supercell. The median of those falls was 0.4 eV (17% of the gap), and the largest 1.9 eV. Counting unstable charges too, 27 of 424 states fell by over 0.1 eV. This record's values include no such further random structures.", "At a charge of 0 and −1, the stage with random starts replaced the search's earlier state, for a gain of under 0.5 eV. That earlier state didn't go on to any larger supercell or hybrid, where it could be the lower. ", "To scale any error here, 0.1 eV is 14% of this crystal's gap in HSE06. The tests and other runs of ours that the methods' notes cite mostly used earlier builds of the programs."], "on r²SCAN+rVV10": ["Aligned by the mean electrostatic potential, HSE06's valence-band top lies 0.11 eV below r²SCAN+rVV10's, and its conduction-band bottom 0.09 eV above r²SCAN+rVV10's, whose gap is 0.52 eV with the supercell's settings. Unless it is said below, a deep level stays put while those edges move, so its depth changes by that edge's shift.", "With r²SCAN+rVV10, VASP also relaxed the states that are stable or nearly so in a larger supercell, of 100 atoms whose images lie 14.0 Å apart, and corrected them likewise. That changed their energies by +0.01 eV at +1, +0.18 eV at 0 and +0.23 eV at −1. In that cell they and the perfect crystal were last relaxed with four k-points in place of one, which by itself changed their energies by up to 0.13 eV, except that a state with a trapped or a widely spread carrier kept one, and takes that change from a state without it. One k-point had distorted the perfect crystal there, by 0.06 Å (root mean square), which the four undid. The first supercell keeps such a distortion, of 0.04 Å in r²SCAN+rVV10, so its structures are less sure. The results include those changes, while the structures are the first cell's. Any other charge takes the change of the nearest one that was repeated. Counting from the valence-band top, the first cell alone gave (+1/0) shallow, under 0.01 eV from the conduction-band bottom by a hydrogen-like model.", "The level (+1/0) is shallow: no deeper state of its electron was found by a search that began in PBEsol, and a hydrogen-like model with a calculated band mass of 0.19 free-electron masses binds it by under 0.01 eV. No negative state was found to be stable in the gap (though the crossing (+1/−1) lies only 0.12 eV inside the conduction band).", "At a charge of +1, it has 4 Te at 2.69 to 2.73 Å and 4 Ge at 2.77 to 2.80 Å.", "At a charge of −1 it or the atoms near it can rearrange, but the best such structure that was found misses being stable by 0.24 eV where it comes nearest: it has 4 Te at 2.66 to 3.03 Å and 4 Ge at 2.85 to 3.03 Å, and 2 Ge atoms have moved 0.8 Å off their sites.", "From its element at 0 K, whatever else that would form, it costs 1.77 eV less.", "The chemical potentials rest on energies at 0 K in r²SCAN+rVV10, by our DFT code, of the elements, the host and any competing phases, each relaxed within its symmetry and searched for lower magnetic states in small cells. Those phases were picked from lists of known and predicted crystals by earlier calculations and learned potentials' estimates, so one may have been missed. Unmeasured cells that seem to be only the host with a little of the guest weren't counted."], "on HSE06": ["Our DFT code then relaxed the perfect cell and four of the defect's structures in HSE06, on the same lattice but without dispersion forces. The perfect cell's atoms moved by up to 0.01 Å, which gained 0.01 eV, and the defect's structures were given the same moves beforehand. The valence-band top and the gap of 0.72 eV are HSE06's by our DFT code for the crystal's own cell, whose atoms were relaxed likewise, but on a k-mesh and with its symmetry kept. That hardly changed the gap.", "At each structure's end our DFT code searched for a lower electronic state, with the net spin free. The atoms were held in that search, so it can miss a state that is lower only once they have moved. For the states that count it found none more than 0.03 eV lower.", "With r²SCAN+rVV10, VASP also relaxed the states that are stable or nearly so in a larger supercell, of 100 atoms whose images lie 14.0 Å apart, and corrected them likewise. That changed their energies by +0.01 eV at +1, +0.18 eV at 0 and +0.23 eV at −1. In that cell they and the perfect crystal were last relaxed with four k-points in place of one, which by itself changed their energies by up to 0.13 eV, except that a state with a trapped or a widely spread carrier kept one, and takes that change from a state without it. One k-point had distorted the perfect crystal there, by 0.06 Å (root mean square), which the four undid. The first supercell keeps such a distortion, of 0.04 Å in r²SCAN+rVV10, so its structures are less sure. HSE06 wasn't run in that cell, and its energies at those charges are given the same changes. Any other charge takes the change of the nearest one that was repeated.", "As the Fermi level rises through the gap, the defect's charge goes from +1 to 0. (+1/0) is shallow: no deeper state of its electron was found, and a hydrogen-like model with a calculated band mass of 0.19 free-electron masses binds it by under 0.01 eV. No negative state was found to be stable in the gap (though the crossing (+1/−1) lies only 0.12 eV inside the conduction band).", "Counting from the valence-band top, the study from r²SCAN+rVV10's energies, in the same gap, has (+1/0) shallow, under 0.01 eV from the conduction-band bottom by a hydrogen-like model.", "At a charge of +1, it has 4 Te at 2.68 to 2.72 Å and 4 Ge at 2.76 to 2.80 Å.", "At a charge of −1 it can rearrange, but the best such structure that was found misses being stable by 0.23 eV where it comes nearest: it has 4 Te at 2.65 to 3.06 Å and 4 Ge at 2.83 to 3.06 Å, and 2 Ge atoms have moved 0.8 Å off their sites.", "The defect's own relaxation in HSE06 gained 0.01 eV at +1, 0.02 eV at 0 and 0.04 eV at −1.", "A shallow level's depth isn't the hybrid's own, since the model takes the mass and permittivity that the study in r²SCAN used."], "on DD-RSH-CAM": ["Our DFT code then relaxed the perfect cell and four of the defect's structures in DD-RSH-CAM, on the same lattice but without dispersion forces. The perfect cell's atoms moved by up to 0.01 Å, which gained 0.01 eV, and the defect's structures were given the same moves beforehand. The valence-band top and the gap of 0.54 eV are DD-RSH-CAM's by our DFT code for the crystal's own cell, whose atoms were relaxed likewise, but on a k-mesh and with its symmetry kept. That narrowed the gap by 0.01 eV. DD-RSH-CAM's share of exact exchange falls from 100% at short range to 3% at long range, which is the inverse of the crystal's electronic permittivity, and is half way between at 0.4 Å.", "At each structure's end our DFT code searched for a lower electronic state, with the net spin free. The atoms were held in that search, so it can miss a state that is lower only once they have moved. For the states that count it found none more than 0.03 eV lower.", "With r²SCAN+rVV10, VASP also relaxed the states that are stable or nearly so in a larger supercell, of 100 atoms whose images lie 14.0 Å apart, and corrected them likewise. That changed their energies by +0.01 eV at +1, +0.18 eV at 0 and +0.23 eV at −1. In that cell they and the perfect crystal were last relaxed with four k-points in place of one, which by itself changed their energies by up to 0.13 eV, except that a state with a trapped or a widely spread carrier kept one, and takes that change from a state without it. One k-point had distorted the perfect crystal there, by 0.06 Å (root mean square), which the four undid. The first supercell keeps such a distortion, of 0.04 Å in r²SCAN+rVV10, so its structures are less sure. DD-RSH-CAM wasn't run in that cell, and its energies at those charges are given the same changes. Any other charge takes the change of the nearest one that was repeated.", "As the Fermi level rises through the gap, the defect's charge goes from +1 to 0. (+1/0) is shallow: no deeper state of its electron was found, and a hydrogen-like model with a calculated band mass of 0.19 free-electron masses binds it by under 0.01 eV. No negative state was found to be stable in the gap (though the crossing (+1/−1) lies only 0.19 eV inside the conduction band).", "Counting from the valence-band top, the study from r²SCAN+rVV10's energies, in HSE06's gap of 0.7 eV, has (+1/0) shallow, under 0.01 eV from the conduction-band bottom by a hydrogen-like model.", "At a charge of +1, it has 4 Te at 2.69 to 2.72 Å and 4 Ge at 2.76 to 2.81 Å.", "At a charge of −1 it can rearrange, but the best such structure that was found misses being stable by 0.38 eV where it comes nearest: it has 4 Te at 2.66 to 3.02 Å and 4 Ge at 2.83 to 3.04 Å, and 2 Ge atoms have moved 0.8 Å off their sites.", "The defect's own relaxation in DD-RSH-CAM gained 0.01 eV at +1, 0.00 eV at 0 and 0.01 eV at −1.", "A shallow level's depth isn't the hybrid's own, since the model takes the mass and permittivity that the study in r²SCAN used."]}, "run_times": ["HSE06 single point, with a search for lower states, in our DFT code (50 atoms): 11 s on one H200.", "HSE06 relaxation, with a search for lower states, in our DFT code (50 atoms): 10 s on one H200.", "HSE06 band edges of the host in our DFT code (2 atoms): 6 s on 16 vCPUs (AMD EPYC).", "HSE06 relaxation of the host's own cell in our DFT code (2 atoms): 12 s on 8 vCPUs (AMD EPYC).", "HSE06 band edges of the host in our DFT code (2 atoms): 37 s on 8 vCPUs (Intel Xeon).", "HSE06 relaxation, with a search for lower states, in our DFT code, 4 runs (51 atoms): 254 to 991 s each on 8 vCPUs (AMD EPYC, Intel Xeon).", "DD-RSH-CAM single point, with a search for lower states, in our DFT code (50 atoms): 24 s on one H200.", "DD-RSH-CAM relaxation, with a search for lower states, in our DFT code (50 atoms): 25 s on one H200.", "DD-RSH-CAM band edges of the host in our DFT code (2 atoms): 9 s on 16 vCPUs (AMD EPYC).", "DD-RSH-CAM relaxation of the host's own cell in our DFT code (2 atoms): 9 s on 8 vCPUs (AMD EPYC).", "DD-RSH-CAM band edges of the host in our DFT code (2 atoms): 42 s on 8 vCPUs (Intel Xeon).", "DD-RSH-CAM relaxation, with a search for lower states, in our DFT code, 4 runs (51 atoms): 306 to 1,034 s each on 8 vCPUs (AMD EPYC, Intel Xeon).", "HSE06 single point of a reference in our DFT code (1 atoms): 7 s on 8 vCPUs (AMD EPYC).", "r²SCAN+rVV10 single point, with a search for lower states, in our DFT code, 2 runs (50 to 51 atoms): 37 to 42 s each on 8 vCPUs (AMD EPYC).", "r²SCAN+rVV10 single point of a reference in our DFT code (1 atoms): 2 s on 8 vCPUs (AMD EPYC)."]}